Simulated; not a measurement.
{"material": "amorphous Ga₀.₆P₀.₄O₁.₉ on GaN", "family": "amorphous insulators on GaN and silicon carbide", "design": {"channel": "GaN", "host": "Ga", "guest": "P", "share": 0.4, "nitrogen": 0}, "what": "one cell of amorphous Ga₀.₆P₀.₄O₁.₉", "formula": "Ga24O76P16", "method": "Quenched from the melt with the learned potential PET-MAD, which also gave the vibrations, and relaxed with its cell in r²SCAN (our DFT code). The gap with vibrations is from one snapshot, so its difference from the gap at rest is noisy. A gap is at Γ. It passes over one filled level for every 20 anions, and up to as many empty ones that are spread over fewer than ten atoms. The optical permittivity is from r²SCAN in VASP.", "check_against_measurements": {"summary": "Barriers for holes were compared with 18 photoemission values from three groups, mostly of simple oxides on GaN. A change of insulator within one group's values was 0.63 eV off, against 1.03 eV for predicting no change, but among the metal oxides alone it was hardly better than predicting no change. Barriers for electrons failed the same check (1.6 eV off, no better than no change), and oxynitrides, the interface's own dipole and the other properties are unchecked.", "properties": {"barrier for holes": {"bar": "missed, with an error in a change of 0.63 eV, where 0.5 was allowed and predicting no change gives 1.03", "least_change_taken_as_resolved": "0.65 eV"}}, "failed": {"barrier for electrons": "an error in a change of 1.63 eV, against a bar of 0.50 and 1.60 for predicting no change"}}, "known_limit": "Against 12 measured cases on GaN and SiC, ten of this method's conduction edges were within about 0.8 eV, as often high as low. MgO's was about 3 eV too low, and that of an oxide of Al and Ti 1.5 eV too high. So a change in the barrier for electrons between insulators was no better than predicting none.", "caveats": ["By our own rule, a cell is partly crystallised if its cations' strongest Bragg peak is over half a perfect crystal's. Glassy ones have 0.15 to 0.4 of it, and some lie between.", "The hybrid's gaps of these glasses can miss those of real films by about 2 eV either way. Silica's is 9.9 eV against a measured 8.9 (Afanas'ev and Stesmans, 2000), and MgO's barriers on GaN are 2.3 eV for holes and 0.1 for electrons, against a measured 1.2 and 2.8 (Supardan and colleagues, 2019)."], "quench_ps": 14.7, "partly_crystallised": false, "density_g_cm3": 3.246, "optical_permittivity_zz": 2.466, "gap_ev": {"r2scan": 3.994, "hse06": 5.205, "dielectric_dependent_pbe0": 7.606, "dielectric_dependent_pbe0_with_vibrations": 7.341}, "cations": {"Ga": {"anions_around": 4.333, "median_bond_angstrom": 1.863}, "P": {"anions_around": 4.0, "median_bond_angstrom": 1.528}}, "largest_force_left_ev_angstrom": 0.039, "structure_from_learned_potential": {"lattice_angstrom": [[12.01, 0.0, 0.0], [0.0, 12.01, 0.0], [0.0, 0.0, 12.01]], "sites_fractional": [["O", 0.3291, 0.5147, 0.2129], ["O", 0.0521, 0.7542, 0.0635], ["O", 0.678, 0.3754, 0.0921], ["O", 0.4862, 0.4603, 0.5766], ["Ga", 0.3386, 0.6432, 0.8697], ["O", 0.1747, 0.0296, 0.5448], ["O", 0.0014, 0.138, 0.5974], ["Ga", 0.2573, 0.1808, 0.1618], ["P", 0.7944, 0.0196, 0.7766], ["Ga", 0.3247, 0.1931, 0.706], ["O", 0.1579, 0.0781, 0.1015], ["Ga", 0.3916, 0.412, 0.8401], ["P", 0.2689, 0.8374, 0.4268], ["O", 0.4509, 0.7179, 0.9416], ["Ga", 0.2598, 0.105, 0.4228], ["O", 0.4589, 0.7081, 0.6168], ["Ga", 0.3427, 0.6628, 0.2447], ["P", 0.6894, 0.5047, 0.3647], ["Ga", 0.0644, 0.9668, 0.352], ["Ga", 0.2752, 0.3688, 0.2987], ["O", 0.0373, 0.7983, 0.8594], ["O", 0.8422, 0.6741, 0.78], ["O", 0.8673, 0.9311, 0.7211], ["O", 0.6555, 0.8564, 0.4134], ["P", 0.7826, 0.6523, 0.6686], ["P", 0.9933, 0.8284, 0.9738], ["O", 0.4648, 0.1132, 0.6975], ["O", 0.4802, 0.7309, 0.2227], ["O", 0.6653, 0.6172, 0.4215], ["O", 0.3274, 0.1675, 0.8642], ["O", 0.5038, 0.9074, 0.878], ["Ga", 0.7853, 0.6914, 0.9215], ["O", 0.0756, 0.5755, 0.4593], ["O", 0.9403, 0.9668, 0.4429], ["O", 0.3563, 0.4006, 0.426], ["O", 0.8697, 0.8119, 0.9839], ["P", 0.169, 0.6892, 0.0634], ["P", 0.6902, 0.267, 0.1593], ["O", 0.3022, 0.4998, 0.9353], ["O", 0.4414, 0.3197, 0.9497], ["O", 0.5757, 0.8227, 0.061], ["O", 0.7597, 0.9859, 0.5367], ["O", 0.8639, 0.5816, 0.596], ["O", 0.6505, 0.7562, 0.8802], ["O", 0.3755, 0.1571, 0.0684], ["Ga", 0.9644, 0.6595, 0.509], ["O", 0.9754, 0.3937, 0.4754], ["O", 0.7199, 0.1746, 0.0751], ["O", 0.1652, 0.409, 0.5571], ["O", 0.5522, 0.0045, 0.5079], ["O", 0.5251, 0.1299, 0.9329], ["O", 0.3246, 0.7344, 0.3773], ["P", 0.7831, 0.2586, 0.7648], ["Ga", 0.8377, 0.1583, 0.9853], ["O", 0.5886, 0.2333, 0.2288], ["O", 0.6733, 0.9925, 0.7559], ["P", 0.5838, 0.7252, 0.1515], ["O", 0.0075, 0.9633, 0.2026], ["O", 0.2868, 0.5937, 0.5808], ["O", 0.278, 0.806, 0.5586], ["O", 0.8216, 0.1337, 0.717], ["Ga", 0.5291, 0.5763, 0.6634], ["Ga", 0.5413, 0.0446, 0.8107], ["O", 0.578, 0.4525, 0.3295], ["Ga", 0.7322, 0.7375, 0.3582], ["O", 0.1356, 0.4131, 0.3476], ["O", 0.3252, 0.9482, 0.4054], ["O", 0.8216, 0.0309, 0.8997], ["O", 0.2902, 0.7228, 0.7439], ["O", 0.135, 0.0954, 0.3371], ["O", 0.3385, 0.3499, 0.7093], ["O", 0.8399, 0.3392, 0.6834], ["O", 0.088, 0.9926, 0.7282], ["O", 0.5723, 0.2455, 0.468], ["Ga", 0.2582, 0.4681, 0.0794], ["Ga", 0.8878, 0.094, 0.5077], ["Ga", 0.3184, 0.4389, 0.5762], ["P", 0.5438, 0.8016, 0.9321], ["O", 0.1738, 0.176, 0.6973], ["O", 0.2341, 0.7367, 0.1616], ["Ga", 0.5054, 0.3827, 0.4455], ["P", 0.0393, 0.0352, 0.1036], ["O", 0.1374, 0.5679, 0.0807], ["Ga", 0.4923, 0.1379, 0.5468], ["O", 0.6917, 0.755, 0.2124], ["Ga", 0.6865, 0.211, 0.3615], ["O", 0.23, 0.3348, 0.1454], ["O", 0.346, 0.1757, 0.5343], ["O", 0.1449, 0.8402, 0.3945], ["Ga", 0.845, 0.3521, 0.5325], ["P", 0.1106, 0.0832, 0.6389], ["O", 0.8745, 0.7486, 0.4133], ["Ga", 0.7208, 0.5189, 0.1104], ["O", 0.6606, 0.2592, 0.7685], ["O", 0.9895, 0.7892, 0.5964], ["O", 0.8072, 0.2143, 0.4725], ["O", 0.6876, 0.0551, 0.3539], ["O", 0.4476, 0.5467, 0.7909], ["O", 0.8105, 0.5762, 0.0088], ["O", 0.5945, 0.6114, 0.097], ["P", 0.3308, 0.7036, 0.6247], ["O", 0.8474, 0.2656, 0.8763], ["O", 0.7817, 0.2758, 0.2512], ["O", 0.7631, 0.5272, 0.2627], ["Ga", 0.8588, 0.8572, 0.5323], ["P", 0.4154, 0.1925, 0.9535], ["Ga", 0.0114, 0.8645, 0.726], ["O", 0.6774, 0.5834, 0.6891], ["O", 0.7557, 0.7617, 0.6089], ["O", 0.3098, 0.21, 0.303], ["P", 0.0901, 0.4457, 0.4614], ["O", 0.9582, 0.1282, 0.0747], ["O", 0.7377, 0.4262, 0.4524], ["O", 0.2245, 0.7144, 0.9542], ["O", 0.031, 0.9507, 0.9977], ["P", 0.6605, 0.9765, 0.4493]]}, "structure_after_r2scan": {"lattice_angstrom": [[12.214, 0.029, 0.062], [0.029, 11.876, 0.349], [0.062, 0.349, 11.95]], "sites_fractional": [["O", 0.3276, 0.5112, 0.212], ["O", 0.0605, 0.7616, 0.0624], ["O", 0.669, 0.383, 0.0898], ["O", 0.4866, 0.4597, 0.5805], ["Ga", 0.3435, 0.6377, 0.873], ["O", 0.1604, 0.0549, 0.51], ["O", 0.997, 0.1355, 0.6014], ["Ga", 0.2415, 0.1726, 0.1742], ["P", 0.7897, 0.0202, 0.7867], ["Ga", 0.3247, 0.1833, 0.7094], ["O", 0.1367, 0.1003, 0.0766], ["Ga", 0.3863, 0.4028, 0.8425], ["P", 0.2744, 0.8366, 0.4237], ["O", 0.46, 0.7018, 0.9414], ["Ga", 0.2798, 0.1049, 0.4141], ["O", 0.4596, 0.7052, 0.6123], ["Ga", 0.3436, 0.6596, 0.2451], ["P", 0.6891, 0.5122, 0.3672], ["Ga", 0.0774, 0.9741, 0.3379], ["Ga", 0.2792, 0.3704, 0.3023], ["O", 0.0411, 0.7997, 0.857], ["O", 0.8425, 0.6729, 0.775], ["O", 0.8691, 0.9346, 0.7414], ["O", 0.6675, 0.8658, 0.4138], ["P", 0.7826, 0.6536, 0.6647], ["P", 0.9948, 0.8302, 0.9695], ["O", 0.4678, 0.1153, 0.7055], ["O", 0.4799, 0.7265, 0.2233], ["O", 0.6708, 0.6235, 0.4242], ["O", 0.3195, 0.1498, 0.8681], ["O", 0.4996, 0.8955, 0.8632], ["Ga", 0.7902, 0.6908, 0.918], ["O", 0.0747, 0.5769, 0.4583], ["O", 0.9515, 0.9807, 0.4272], ["O", 0.357, 0.4031, 0.4316], ["O", 0.8746, 0.8066, 0.9815], ["P", 0.1734, 0.6919, 0.0641], ["P", 0.6801, 0.2733, 0.1637], ["O", 0.2996, 0.493, 0.9362], ["O", 0.4293, 0.3008, 0.9521], ["O", 0.5682, 0.8247, 0.0544], ["O", 0.775, 0.9872, 0.5353], ["O", 0.8615, 0.5796, 0.5944], ["O", 0.6549, 0.7546, 0.8821], ["O", 0.356, 0.1395, 0.0773], ["Ga", 0.9638, 0.659, 0.5067], ["O", 0.98, 0.3909, 0.4825], ["O", 0.7006, 0.1769, 0.0851], ["O", 0.1658, 0.4098, 0.5644], ["O", 0.5683, 0.0052, 0.5221], ["O", 0.5093, 0.1069, 0.9474], ["O", 0.3254, 0.7322, 0.3759], ["P", 0.7731, 0.2586, 0.7702], ["Ga", 0.8148, 0.1567, 0.9934], ["O", 0.5837, 0.2464, 0.2428], ["O", 0.673, 0.9943, 0.7557], ["P", 0.5831, 0.729, 0.1522], ["O", 0.0157, 0.96, 0.1952], ["O", 0.2873, 0.592, 0.5884], ["O", 0.2802, 0.8044, 0.5567], ["O", 0.8216, 0.138, 0.7272], ["Ga", 0.5311, 0.572, 0.6649], ["Ga", 0.5434, 0.0424, 0.8181], ["O", 0.5777, 0.4656, 0.3348], ["Ga", 0.7356, 0.7457, 0.354], ["O", 0.1403, 0.4131, 0.3547], ["O", 0.335, 0.947, 0.4035], ["O", 0.7981, 0.0293, 0.913], ["O", 0.2977, 0.7214, 0.7457], ["O", 0.1739, 0.0844, 0.2973], ["O", 0.3348, 0.3425, 0.7129], ["O", 0.8244, 0.3463, 0.6866], ["O", 0.1014, 0.9723, 0.6972], ["O", 0.5758, 0.251, 0.4775], ["Ga", 0.2512, 0.4639, 0.0814], ["Ga", 0.8941, 0.0992, 0.5009], ["Ga", 0.318, 0.4379, 0.5798], ["P", 0.5448, 0.7934, 0.9277], ["O", 0.1774, 0.1639, 0.687], ["O", 0.2353, 0.736, 0.1627], ["Ga", 0.5042, 0.3874, 0.4502], ["P", 0.0298, 0.0398, 0.0914], ["O", 0.1376, 0.5699, 0.0842], ["Ga", 0.4989, 0.1361, 0.5548], ["O", 0.6849, 0.7687, 0.2117], ["Ga", 0.6891, 0.2254, 0.3707], ["O", 0.2198, 0.3313, 0.1538], ["O", 0.3534, 0.1625, 0.5372], ["O", 0.1528, 0.8459, 0.3927], ["Ga", 0.8462, 0.3575, 0.5365], ["P", 0.1112, 0.0821, 0.6231], ["O", 0.8791, 0.7518, 0.4022], ["Ga", 0.7241, 0.5207, 0.113], ["O", 0.6526, 0.2492, 0.7743], ["O", 0.9868, 0.7895, 0.5902], ["O", 0.8115, 0.2218, 0.4749], ["O", 0.6929, 0.0693, 0.3592], ["O", 0.4489, 0.5376, 0.7933], ["O", 0.8175, 0.5734, 0.01], ["O", 0.6023, 0.6165, 0.1021], ["P", 0.3346, 0.701, 0.6265], ["O", 0.8314, 0.2694, 0.883], ["O", 0.7765, 0.2827, 0.2476], ["O", 0.7626, 0.5353, 0.2639], ["Ga", 0.8678, 0.8601, 0.5128], ["P", 0.401, 0.1727, 0.9613], ["Ga", 0.0034, 0.8611, 0.7203], ["O", 0.677, 0.5877, 0.6891], ["O", 0.7625, 0.766, 0.5999], ["O", 0.3237, 0.218, 0.3055], ["P", 0.0926, 0.4456, 0.4664], ["O", 0.934, 0.1213, 0.0779], ["O", 0.7367, 0.4262, 0.4534], ["O", 0.2337, 0.716, 0.9553], ["O", 0.0208, 0.957, 0.9868], ["P", 0.6709, 0.9831, 0.4545]]}, "run_times": ["r²SCAN and HSE06 on the channel's crystal in our DFT code (4 atoms): 11 s on 16 vCPUs (Intel Xeon).", "melt, quench and vibrations of the glass with PET-MAD, 6 runs (116 atoms): 2,805 to 2,894 s each on 4 vCPUs (AMD EPYC).", "r²SCAN relaxation of the glass in our DFT code, 6 runs (116 atoms): 297 to 916 s each on 16 vCPUs (AMD EPYC, Intel Xeon).", "levels of the glass in our DFT code, once with HSE06 and twice with dielectric-dependent PBE0, 6 runs (116 atoms): 390 to 702 s each on 16 vCPUs (AMD EPYC, Intel Xeon).", "melt and quench of the insulator on the channel with PET-MAD, 10 runs (299 atoms): 744 to 16,511 s each on 16 vCPUs (AMD EPYC, Intel Xeon).", "r²SCAN relaxation of the stack in our DFT code, 10 runs (389 atoms): 490 to 1,019 s each on 16 vCPUs (AMD EPYC, Intel Xeon)."]}